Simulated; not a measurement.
{"material": "amorphous SiO₂/largely crystalline HfO₂ with an oxide layer of 50% Ta and 50% Zr, at 10.9×10¹⁴ cations/cm²", "family": "thinner and thicker dipole layers between amorphous silica and largely crystalline hafnia", "design": {"dopant": "Ta", "codopant": "Zr", "share": 50, "cations": 12}, "added_cations_1e14_per_cm2": {"Ta": 5.44, "Zr": 5.44}, "method": "Learned potentials made this structure. NEP89 quenched the two films, and PET-MAD relaxed them, and then, with every mass set to 25 u, melted the middle of the stack at 5000 K, held it at 3200 K for 4.5 ps, cooled it to 1400 K in 9 ps and then to 100 K, and relaxed it. r²SCAN at 500 eV (PAW, Γ point, dipole correction) then relaxed it for up to 12 steps, towards 0.12 eV/Å. Atoms tagged 0 stayed where the potentials put them, and those tagged 2 moved as one body. The undoped stacks' and crystalline oxides' values were calculated beforehand in the DFT code, with the same PAW files. A threshold shift is the vacuum step of a blank, which is the same stack with a layer of HfO₂, less this stack's. The blank's layer has as many cations as this one. What HSE06 adds to the blank is taken from a blank with eight. No cell was tested for whether bonds still join the silica to the hafnia.", "check_against_measurements": "At this dose the method failed its check. With La, Al and Y, mean shifts from the blank were 0.37 V off, where predicting no shift gives 0.29, though the three came out in the measured order. From the stack with no layer, which wasn't the check's zero, they were 0.20 V off. The measured values were interpolated or scaled from other doses, and the other elements and quantities are unchecked at this one. Measured with Ta alone, in other stacks: about +0.1 V from a cap of unknown dose (Sato et al., VLSI Symposium 2008). No measured shift was compared for Zr.", "limits": "There is no silicon channel, gate metal or fixed charge, and the layer was put at the interface by hand. The potentials have no explicit long-range electrostatics. PET-MAD's energies favour large dipoles more than r²SCAN's do, so it probably exaggerates differences between layers. The slab's free faces can set its gap. The melt's height is fixed by an assumed volume for each oxide, which the added thickness mostly repeats.", "note": "This is one small glass. Its step scatters from glass to glass by 0.6 to 1.2 V, depending on the layer, so only the mean of many is a prediction. A state's shares are as the DFT code divides it among the atoms, and another division would give other shares.", "zero_of_the_shifts": "The blank only adds HfO₂ to HfO₂, which should shift nothing, yet its vacuum step lies 0.41 ± 0.05 V from that of the stack with no layer, for an unknown cause. So the zero of these shifts is unsure by about that much, and those from the blank were mostly more negative than the measured ones. This layer's mean shift is negative from the blank and positive from the stack with no layer, so the calculation doesn't show which way it moves a threshold.", "threshold_shift_of_all_cells_V": {"mean": -0.177, "standard_error": 0.065, "cells": 128, "mean_from_the_stack_with_no_layer": 0.232}, "r2SCAN": {"vacuum_step_hafnia_less_silica_eV": -0.584, "slab_gap_eV": 4.094, "highest_filled_state_shares": {"Si": 0.0, "O": 0.96, "Hf": 0.03, "Ta": 0.0, "Zr": 0.0}, "lowest_empty_state_shares": {"Si": 0.01, "O": 0.36, "Hf": 0.03, "Ta": 0.56, "Zr": 0.04}, "threshold_shift_V": -0.156, "largest_force_left_eV_per_angstrom": 0.093, "dopants": {"Ta": {"effective_coordination_number": 5.16, "oxygen_bond_angstrom": 1.937, "share_of_its_oxygens_on_Si": 0.27, "share_of_its_oxygens_on_Hf": 0.31}, "Zr": {"effective_coordination_number": 5.51, "oxygen_bond_angstrom": 2.093, "share_of_its_oxygens_on_Si": 0.21, "share_of_its_oxygens_on_Hf": 0.52}}, "Si_O_Si_bridges": 42, "oxygens_on_one_Si": 12, "O_O_bonds": 0}, "structure_from_the_learned_potentials": {"cell_angstrom": [10.5, 10.5, 32.0], "elements": "Si O O Si Si Si Si O O Si Si O Si O O O O O O Si O O Si O O O O Si O Si O Si O O O O O O Si O O O Si O Si O Si Si O Si O Si Si O O Si O O O O O O O Si O Si O O O O O O O O O O Hf O O O O O O Hf Hf O Hf Hf Hf Hf O Hf O O Hf Hf Hf O O O O O O Hf Hf O O O O O O O Hf O O Hf O O O O O Hf O Hf O O O O O O O Hf O Hf O Hf Hf O O O Hf O Hf Hf O O O O O O Ta Zr O O O Zr Ta O Ta Ta O Zr O O O O O Zr O Zr O O O O Ta Ta O O Zr O O O O", "tags": "111001111100101010001101100110101000101010111000011100101001101101110101111211211211111112111211211121221121112122111221211122121221121121112211111111111111111111111111111111111111111", "positions_angstrom": [[0.208, 9.756, 11.076], [4.216, 4.196, 10.738], [2.776, 7.99, 12.822], [3.596, 3.694, 6.647], [5.059, 10.08, 8.466], [3.587, 4.225, 15.931], [8.012, 6.222, 13.316], [8.638, 7.733, 13.474], [8.992, 2.289, 12.597], [1.18, 7.764, 12.913], [6.963, 6.134, 8.234], [6.933, 4.547, 8.524], [8.316, 9.237, 12.842], [4.485, 0.013, 5.256], [3.994, 5.696, 12.858], [4.47, 0.942, 7.77], [3.17, 2.608, 15.718], [0.477, 1.61, 7.914], [4.698, 9.013, 7.319], [1.615, 8.083, 7.105], [2.509, 0.254, 14.631], [10.4, 5.883, 9.374], [4.222, 6.594, 6.599], [7.704, 3.703, 10.822], [6.965, 6.297, 12.097], [10.227, 4.294, 7.256], [6.672, 10.283, 8.633], [4.217, 7.293, 12.864], [3.987, 0.69, 18.084], [5.058, 1.201, 6.253], [8.971, 4.954, 12.88], [3.952, 9.093, 5.855], [9.982, 10.268, 9.718], [4.401, 7.62, 5.319], [2.312, 8.982, 5.896], [0.42, 6.954, 7.033], [0.74, 8.777, 14.11], [8.428, 6.353, 7.531], [4.234, 3.045, 9.611], [5.656, 6.439, 7.342], [0.558, 8.192, 11.454], [4.059, 3.789, 8.194], [3.212, 0.446, 10.748], [3.18, 1.876, 9.981], [7.123, 3.214, 9.406], [4.502, 2.638, 5.802], [7.608, 0.792, 7.734], [0.862, 3.185, 7.731], [8.03, 2.126, 8.606], [6.539, 7.521, 11.117], [10.297, 3.798, 11.017], [0.765, 4.784, 10.229], [9.959, 5.845, 7.772], [2.048, 3.235, 6.63], [7.351, 8.867, 11.565], [10.395, 0.1, 8.167], [6.819, 7.075, 9.58], [1.39, 3.783, 9.157], [3.802, 5.15, 5.998], [4.178, 9.953, 9.84], [3.79, 0.697, 12.235], [8.996, 0.065, 7.305], [2.4, 5.013, 15.192], [3.257, 4.58, 11.97], [0.916, 9.347, 7.906], [8.946, 3.7, 11.824], [5.736, 2.444, 9.672], [5.015, 7.721, 14.234], [6.688, 1.162, 6.418], [0.694, 6.338, 13.447], [2.917, 7.122, 7.514], [4.981, 7.749, 11.502], [0.374, 9.308, 21.881], [6.531, 4.654, 21.362], [0.919, 6.72, 21.721], [6.902, 0.339, 26.744], [7.404, 6.356, 18.654], [5.243, 1.317, 14.37], [8.832, 6.116, 25.104], [5.466, 5.597, 19.136], [4.234, 2.869, 22.237], [10.096, 4.075, 24.362], [7.474, 7.05, 20.623], [8.161, 3.371, 21.147], [5.872, 1.379, 18.711], [4.355, 7.468, 20.588], [9.272, 2.957, 17.97], [5.851, 6.758, 21.884], [0.385, 2.488, 23.358], [5.43, 5.916, 25.613], [9.222, 7.644, 22.913], [5.708, 2.374, 23.775], [2.711, 5.048, 19.94], [3.742, 9.507, 25.572], [6.668, 10.39, 21.903], [10.459, 5.956, 23.639], [7.768, 7.694, 24.398], [10.452, 9.352, 19.365], [9.277, 3.598, 15.9], [0.714, 3.12, 17.64], [6.814, 4.917, 26.587], [4.156, 5.468, 22.207], [0.534, 7.617, 24.868], [5.662, 9.958, 25.553], [2.552, 7.959, 21.266], [6.512, 8.509, 22.759], [7.576, 2.782, 24.654], [6.355, 6.219, 23.815], [1.629, 0.492, 17.21], [3.307, 8.035, 23.068], [2.154, 2.579, 24.488], [9.479, 4.918, 21.973], [2.906, 0.651, 24.316], [6.228, 7.986, 25.724], [7.38, 2.594, 19.428], [9.377, 8.04, 20.818], [6.935, 1.979, 22.103], [6.547, 0.371, 23.936], [4.788, 4.203, 24.59], [4.304, 2.575, 19.637], [3.675, 6.647, 26.116], [3.077, 4.252, 23.491], [6.206, 2.112, 16.84], [0.337, 0.546, 20.676], [8.71, 9.373, 25.015], [10.054, 0.907, 24.459], [8.393, 9.838, 21.086], [9.067, 2.503, 26.693], [4.394, 8.413, 17.897], [2.003, 5.742, 24.081], [4.622, 1.393, 25.14], [0.622, 4.982, 20.616], [9.735, 1.948, 21.732], [8.344, 1.032, 25.574], [8.448, 0.92, 16.649], [10.38, 9.344, 23.873], [8.468, 4.158, 25.789], [2.603, 9.825, 20.397], [1.708, 1.06, 22.399], [4.203, 0.34, 22.817], [2.625, 7.775, 24.871], [1.621, 9.706, 24.62], [3.5, 1.144, 21.086], [4.626, 4.288, 20.622], [1.927, 5.244, 11.258], [0.514, 3.27, 14.046], [1.816, 1.68, 19.828], [7.494, 5.68, 14.731], [9.916, 9.23, 16.67], [8.565, 8.087, 18.464], [8.849, 10.106, 18.088], [2.797, 9.59, 18.282], [7.866, 4.638, 17.733], [7.055, 10.272, 18.539], [2.044, 7.553, 19.079], [3.643, 6.346, 18.486], [9.512, 2.282, 14.421], [10.315, 0.708, 14.887], [5.209, 7.871, 16.151], [6.759, 0.752, 15.408], [1.835, 8.514, 16.732], [7.016, 4.105, 15.842], [3.388, 4.275, 17.566], [3.078, 3.263, 12.923], [5.831, 9.741, 16.054], [9.598, 10.053, 12.248], [10.042, 6.459, 19.528], [2.492, 2.323, 17.91], [3.941, 6.5, 16.489], [0.186, 7.582, 17.837], [1.674, 10.472, 11.006], [9.682, 3.821, 19.726], [7.664, 10.206, 14.003], [9.64, 1.138, 18.977], [1.042, 9.908, 15.569], [3.51, 1.644, 13.887], [5.11, 4.364, 15.446], [5.325, 0.301, 20.493], [0.506, 5.095, 14.953], [6.634, 7.018, 16.921], [10.493, 6.13, 16.612], [1.456, 3.877, 22.177], [7.486, 2.502, 14.628]]}, "structure_after_r2SCAN": {"cell_angstrom": [10.5, 10.5, 32.0], "elements": "Si O O Si Si Si Si O O Si Si O Si O O O O O O Si O O Si O O O O Si O Si O Si O O O O O O Si O O O Si O Si O Si Si O Si O Si Si O O Si O O O O O O O Si O Si O O O O O O O O O O Hf O O O O O O Hf Hf O Hf Hf Hf Hf O Hf O O Hf Hf Hf O O O O O O Hf Hf O O O O O O O Hf O O Hf O O O O O Hf O Hf O O O O O O O Hf O Hf O Hf Hf O O O Hf O Hf Hf O O O O O O Ta Zr O O O Zr Ta O Ta Ta O Zr O O O O O Zr O Zr O O O O Ta Ta O O Zr O O O O", "tags": "111001111100101010001101100110101000101010111000011100101001101101110101111211211211111112111211211121221121112122111221211122121221121121112211111111111111111111111111111111111111111", "positions_angstrom": [[0.213, 9.77, 11.058], [4.258, 4.209, 10.724], [2.773, 7.976, 12.733], [3.596, 3.694, 6.647], [5.059, 10.08, 8.466], [3.56, 4.308, 15.878], [8.005, 6.271, 13.306], [8.639, 7.78, 13.459], [9.021, 2.306, 12.585], [1.18, 7.754, 12.849], [6.963, 6.134, 8.234], [6.933, 4.547, 8.524], [8.319, 9.28, 12.818], [4.485, 0.013, 5.256], [4.04, 5.714, 12.836], [4.47, 0.942, 7.77], [3.152, 2.672, 15.666], [0.477, 1.61, 7.914], [4.698, 9.013, 7.319], [1.615, 8.083, 7.105], [2.533, 0.277, 14.607], [10.399, 5.888, 9.369], [4.222, 6.594, 6.599], [7.767, 3.728, 10.798], [7.012, 6.327, 12.045], [10.227, 4.294, 7.256], [6.672, 10.283, 8.633], [4.227, 7.315, 12.818], [3.965, 0.721, 18.027], [5.058, 1.201, 6.253], [8.942, 4.953, 12.941], [3.952, 9.093, 5.855], [9.974, 10.281, 9.711], [4.401, 7.62, 5.319], [2.312, 8.982, 5.896], [0.42, 6.954, 7.033], [0.773, 8.77, 14.054], [8.428, 6.353, 7.531], [4.255, 3.048, 9.609], [5.656, 6.439, 7.342], [0.542, 8.198, 11.402], [4.059, 3.789, 8.194], [3.214, 0.461, 10.734], [3.189, 1.89, 9.965], [7.139, 3.22, 9.409], [4.502, 2.638, 5.802], [7.608, 0.792, 7.734], [0.862, 3.185, 7.731], [8.03, 2.126, 8.606], [6.561, 7.556, 11.087], [10.364, 3.881, 11.104], [0.799, 4.816, 10.22], [9.959, 5.845, 7.772], [2.048, 3.235, 6.63], [7.357, 8.907, 11.541], [10.395, 0.1, 8.167], [6.834, 7.106, 9.553], [1.39, 3.783, 9.157], [3.802, 5.15, 5.998], [4.18, 9.961, 9.84], [3.781, 0.724, 12.221], [8.996, 0.065, 7.305], [2.346, 5.068, 15.155], [3.286, 4.62, 11.934], [0.916, 9.347, 7.906], [8.976, 3.73, 11.838], [5.756, 2.447, 9.688], [5.008, 7.776, 14.181], [6.688, 1.162, 6.418], [0.667, 6.33, 13.358], [2.917, 7.122, 7.514], [5.004, 7.766, 11.463], [0.386, 9.334, 21.808], [6.534, 4.687, 21.276], [0.886, 6.745, 21.637], [6.902, 0.368, 26.665], [7.414, 6.394, 18.602], [5.23, 1.386, 14.311], [8.832, 6.144, 25.025], [5.463, 5.641, 19.066], [4.222, 2.897, 22.153], [10.096, 4.104, 24.284], [7.458, 7.097, 20.56], [8.154, 3.396, 21.075], [5.86, 1.402, 18.638], [4.313, 7.488, 20.49], [9.251, 2.985, 17.891], [5.821, 6.807, 21.809], [0.388, 2.518, 23.289], [5.43, 5.944, 25.534], [9.218, 7.679, 22.838], [5.703, 2.414, 23.705], [2.696, 5.083, 19.88], [3.743, 9.536, 25.493], [6.659, 10.424, 21.837], [10.461, 5.982, 23.567], [7.769, 7.722, 24.319], [10.455, 9.399, 19.291], [9.248, 3.666, 15.84], [0.699, 3.15, 17.579], [6.815, 4.946, 26.509], [4.158, 5.484, 22.132], [0.535, 7.645, 24.789], [5.662, 9.987, 25.474], [2.514, 7.987, 21.188], [6.492, 8.547, 22.681], [7.576, 2.811, 24.575], [6.345, 6.251, 23.727], [1.612, 0.524, 17.135], [3.308, 8.039, 22.982], [2.154, 2.608, 24.41], [9.466, 4.935, 21.901], [2.907, 0.679, 24.237], [6.228, 8.015, 25.645], [7.362, 2.607, 19.362], [9.362, 8.075, 20.755], [6.931, 2.014, 22.037], [6.548, 0.4, 23.858], [4.788, 4.231, 24.512], [4.3, 2.611, 19.559], [3.676, 6.676, 26.037], [3.074, 4.282, 23.417], [6.184, 2.146, 16.771], [0.339, 0.586, 20.613], [8.711, 9.402, 24.936], [10.055, 0.936, 24.38], [8.386, 9.876, 21.025], [9.067, 2.532, 26.614], [4.349, 8.453, 17.806], [2.003, 5.77, 24.002], [4.623, 1.422, 25.061], [0.604, 4.996, 20.538], [9.735, 1.983, 21.663], [8.344, 1.06, 25.495], [8.491, 1.047, 16.573], [10.38, 9.373, 23.806], [8.469, 4.187, 25.71], [2.609, 9.854, 20.337], [1.71, 1.096, 22.318], [4.213, 0.37, 22.738], [2.626, 7.803, 24.792], [1.621, 9.734, 24.541], [3.504, 1.176, 21.006], [4.636, 4.313, 20.548], [1.993, 5.318, 11.19], [0.513, 3.238, 14.081], [1.816, 1.712, 19.757], [7.43, 5.779, 14.712], [9.901, 9.27, 16.598], [8.569, 8.145, 18.414], [8.872, 10.161, 18.009], [2.76, 9.631, 18.227], [7.823, 4.662, 17.669], [7.066, 10.325, 18.413], [2.016, 7.586, 19.024], [3.632, 6.378, 18.438], [9.483, 2.268, 14.42], [10.334, 0.686, 14.78], [5.205, 7.909, 16.103], [6.725, 0.816, 15.351], [1.817, 8.532, 16.683], [6.986, 4.157, 15.78], [3.371, 4.322, 17.515], [3.045, 3.31, 12.875], [5.809, 9.796, 15.978], [9.615, 10.074, 12.232], [10.002, 6.485, 19.457], [2.484, 2.366, 17.838], [3.981, 6.491, 16.433], [0.159, 7.613, 17.777], [1.678, 10.48, 10.974], [9.657, 3.854, 19.648], [7.672, 10.272, 13.96], [9.639, 1.181, 18.923], [1.047, 9.922, 15.501], [3.484, 1.7, 13.854], [5.083, 4.385, 15.374], [5.334, 0.337, 20.414], [0.446, 5.107, 14.889], [6.647, 7.101, 16.894], [10.458, 6.174, 16.54], [1.439, 3.922, 22.112], [7.463, 2.562, 14.566]]}, "run_times": ["melt and quench of 2 cells with the learned potential PET-MAD, 64 runs (183 atoms): 2,191 to 5,471 s each on 4 vCPUs (AMD EPYC, Intel Xeon).", "r²SCAN relaxation, 128 runs (183 atoms): 156 to 1,100 s each on 16 vCPUs (AMD EPYC, Intel Xeon).", "HSE06 single point, 4 runs (183 atoms): 549 to 808 s each on 16 vCPUs (AMD EPYC)."]}